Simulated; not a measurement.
{"formula": "SrV2(PO4)2·2H2O", "space_group": "C2/m", "property": "electric field gradients and quadrupole couplings", "method": {"name": "r²SCAN+U (U = 1 eV on V)", "program": "dft", "known_error": "In our tests on 74 crystals, none a known magnet or with a U, 83 quadrupole couplings lay typically 10% from the measured ones, but small ones can be far off, and in four salts with nearly degenerate d orbitals Fe's Mössbauer splittings were mostly 1.6 to 3 times too large."}, "notes": ["The gradients are for atoms at rest. Vzz is the tensor's principal value of largest size. A coupling is the size of eQVzz/h, for the isotope's tabulated quadrupole moment Q (Stone, IAEA, INDC(NDS)-0833, 2021). A site's number counts its element's sites in the structure's order.", "The gradients are those of the magnetic state, whose order, uneven filling of the orbitals or slight distortion can give a site a gradient or an asymmetry that the structure's symmetry forbids. Where it makes a site's atoms differ, the largest is given. An NQR line leaves out the hyperfine field of that order, which would split it.", "Our tests had no ²H. Where water or a CH₃, NH₃ or NH₄ group turns, a measured coupling is an average, and can be far smaller.", "The remaining notes are on the crystal's structure and ground state.", "In our tests on oxides, the gap in r²SCAN with a U missed measured ones by 0.5 eV on average, and was about as often too wide as too narrow.", "r²SCAN+U can choose the wrong magnetic order, or give one to a crystal that really has none."], "caution": "Some of these results are doubtful; see the notes after them.", "values": {"sites": {"Sr": {"Vzz_1e21_V_per_m2": -4.33, "asymmetry": 0.09, "isotope": "87Sr", "quadrupole_coupling_size_MHz": 32.0, "highest_NQR_line_MHz": 5.33}, "V": {"Vzz_1e21_V_per_m2": -1.59, "asymmetry": 0.86, "Vzz_axis": "at 19° to its shortest bond (to O)", "isotope": "51V", "quadrupole_coupling_size_MHz": 1.99, "highest_NQR_line_MHz": 0.393}, "H1": {"Vzz_1e21_V_per_m2": 4.03, "asymmetry": 0.15, "isotope": "2H", "quadrupole_coupling_size_MHz": 0.279, "highest_NQR_line_MHz": 0.219}, "H2": {"Vzz_1e21_V_per_m2": 1.74, "asymmetry": 0.2, "isotope": "2H", "quadrupole_coupling_size_MHz": 0.12, "highest_NQR_line_MHz": 0.096}, "P": {"Vzz_1e21_V_per_m2": 1.37, "asymmetry": 0.85}, "O1": {"Vzz_1e21_V_per_m2": -11.7, "asymmetry": 0.75, "isotope": "17O", "quadrupole_coupling_size_MHz": 7.24, "highest_NQR_line_MHz": 2.0}, "O2": {"Vzz_1e21_V_per_m2": 9.27, "asymmetry": 0.22, "isotope": "17O", "quadrupole_coupling_size_MHz": 5.74, "highest_NQR_line_MHz": 1.71}, "O3": {"Vzz_1e21_V_per_m2": 9.62, "asymmetry": 0.27, "isotope": "17O", "quadrupole_coupling_size_MHz": 5.95, "highest_NQR_line_MHz": 1.76}, "O4": {"Vzz_1e21_V_per_m2": 9.16, "asymmetry": 0.23, "isotope": "17O", "quadrupole_coupling_size_MHz": 5.67, "highest_NQR_line_MHz": 1.68}}}, "structure": {"cell": {"a": 9.052, "b": 6.045, "c": 7.578, "beta": 114.53}, "sites": [["Sr", "2a", 0, 0, 0], ["V", "4f", 0.25, 0.25, 0.5], ["H", "4i", 0.0733, 0, 0.6425], ["H", "4i", 0.2498, 0, 0.7976], ["P", "4i", 0.4117, 0, 0.2168], ["O", "4i", 0.1823, 0, 0.6486], ["O", "4i", 0.2911, 0, 1.0045], ["O", "4i", 0.3058, 0, 0.3364], ["O", "8j", 0.0189, 0.2901, 0.2644]], "relaxed_in": "r²SCAN+U (U = 1 eV on V)", "starting_structure": "a calculated one from the Open Quantum Materials Database"}, "ground_state": {"method": "r²SCAN+U", "program": "dft", "energy_above_hull_meV_per_atom": 25, "magnetic_order": "antiferromagnetic"}, "notes_on_the_results": {"notes": ["By Löwdin's projections, V's d orbitals hold 3.57 electrons, and dxy + dx²−y² − (dxz + dyz)/2 − dz² is +0.03, with z along the axis of Vzz. These counts move charge from anions to cations, so they compare only between sites with like neighbours, and to about 0.03 electron. A positive imbalance makes Vzz more positive, but uneven p orbitals, which aren't counted, often outweigh it.", "Where the asymmetry is near 1, Vzz's sign and axis say little."]}, "run_times": {"this_property": ["r²SCAN+U single point with electric field gradients (19 atoms, 192 k-points, spin-polarised): 34 s on 16 vCPUs (Intel Xeon).", "r²SCAN+U single point (19 atoms, 192 k-points, spin-polarised): 56 s on 16 vCPUs (Intel Xeon).", "Together these used 24 vCPU-minutes."]}}